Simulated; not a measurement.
{"formula": "LaMnSb2", "space_group": "P4/nmm", "property": "electric field gradients and quadrupole couplings", "method": {"name": "r²SCAN+rVV10", "program": "dft", "known_error": "In our tests on 74 crystals, none a known magnet or with a U, 83 quadrupole couplings lay typically 10% from the measured ones, but small ones can be far off, and in four salts with nearly degenerate d orbitals Fe's Mössbauer splittings were mostly 1.6 to 3 times too large."}, "notes": ["The gradients are for atoms at rest. Vzz is the tensor's principal value of largest size. A coupling is the size of eQVzz/h, for the isotope's tabulated quadrupole moment Q (Stone, IAEA, INDC(NDS)-0833, 2021). A site's number counts its element's sites in the structure's order.", "Spin–orbit coupling is left out, which can move the gradients at and beside Sb. In our tests it moved some heavy elements' by next to nothing, and Bi's in Bi₂Se₃ by over half.", "The gradients are those of the magnetic state, whose order, uneven filling of the orbitals or slight distortion can give a site a gradient or an asymmetry that the structure's symmetry forbids. Where it makes a site's atoms differ, the largest is given. An NQR line leaves out the hyperfine field of that order, which would split it.", "The remaining notes are on the crystal's structure and ground state.", "r²SCAN+rVV10 can give a metal moments that are too large, or that the real one lacks, and can choose the wrong order."], "caution": "Some of these results are doubtful; see the notes after them.", "structure": {"origin_choice": 2, "cell": {"a": 4.352, "c": 11.139}, "sites": [["La", "2c", 0.25, 0.25, 0.2713], ["Mn", "2a", 0.75, 0.25, 0], ["Sb", "2b", 0.75, 0.25, 0.5], ["Sb", "2c", 0.25, 0.25, 0.8393]], "relaxed_in": "r²SCAN+rVV10", "starting_structure": "a calculated one from the Open Quantum Materials Database"}, "values": {"sites": {"La": {"Vzz_1e21_V_per_m2": -2.86, "asymmetry": 0.0, "isotope": "139La", "quadrupole_coupling_size_MHz": 14.2, "highest_NQR_line_MHz": 3.05}, "Mn": {"Vzz_1e21_V_per_m2": -1.18, "asymmetry": 0.0, "isotope": "55Mn", "quadrupole_coupling_size_MHz": 9.4, "highest_NQR_line_MHz": 2.82}, "Sb1": {"Vzz_1e21_V_per_m2": -38.4, "asymmetry": 0.0, "Vzz_axis": "along c", "isotope": "121Sb", "quadrupole_coupling_size_MHz": 504, "highest_NQR_line_MHz": 151}, "Sb2": {"Vzz_1e21_V_per_m2": 4.96, "asymmetry": 0.0, "Vzz_axis": "along c", "isotope": "121Sb", "quadrupole_coupling_size_MHz": 65.1, "highest_NQR_line_MHz": 19.5}}}, "ground_state": {"method": "r²SCAN+rVV10", "program": "dft", "energy_above_hull_meV_per_atom": 16, "magnetic_order": "antiferromagnetic", "kind_of_order_is_decided_in_this_method": false}, "notes_on_the_results": {"notes": ["By Löwdin's projections, Sb1's p orbital along the axis of Vzz holds 1.39 electrons, and the two across it 1.01 each on average; Sb2's p orbital along the axis of Vzz holds 1.36 electrons, and the two across it 1.36 each on average. These counts move charge from anions to cations, so they compare only between sites with like neighbours, and to about 0.03 electron. In our tests such counts followed large changes of a gradient, but not always those of about 10%.", "At La and Mn, a coarser mesh of k-points may change the gradient by up to a quarter, or by 0.04 × 10²¹ V/m² where it is small.", "The remaining notes are on the crystal's structure and ground state.", "The magnetic order is undecided, since the lowest states are too close to rank with confidence."]}, "run_times": {"this_property": ["r²SCAN+rVV10 single point with electric field gradients, 2 runs (16 atoms, spin-polarised): 30 s (256 k-points) and 37 s (484 k-points) on 16 vCPUs (AMD EPYC).", "r²SCAN+rVV10 single point (16 atoms, 256 k-points, spin-polarised): 37 s on 16 vCPUs (AMD EPYC).", "Together these used 28 vCPU-minutes."]}}